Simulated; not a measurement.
{"formula": "Mg4Pd", "space_group": "I4_1/a", "property": "plasma frequency and Fermi velocity", "method": {"name": "r²SCAN", "program": "The DFT code and BoltzTraP2 26.3.1", "known_error": "In our tests on 28 metals, its plasma frequencies missed the measured ones by 13% in the median and were mostly too high, most of all in the magnets Fe and FeSn, at 1.7 and 2.6 times the measured."}, "notes": ["BoltzTraP2 interpolated the bands from 3088 irreducible k-points. The sums over the Fermi surface are at 300 K, without spin–orbit coupling. The plasma frequency is Drude's, unscreened. All electrons are taken to have one mean free path λ, which isn't calculated. Correlations that make electrons heavier are left out."], "structure": {"origin_choice": 2, "cell": {"a": 5.697, "c": 12.827}, "sites": [["Mg", "16f", 0.1412, 0.0085, 0.2955], ["Pd", "4a", 0, 0.25, 0.125]], "relaxed_in": "r²SCAN", "starting_structure": "a calculated one from the Alexandria database"}, "values": {"plasma_frequency_eV": 5.19, "rms_fermi_velocity_1e5_m_per_s": 7.89, "resistivity_times_mean_free_path_1e-16_ohm_m2": 15.4, "lowest_plasma_frequency_eV": 4.95, "highest_plasma_frequency_eV": 5.66, "resistivity_times_mean_free_path_along_best_axis_1e-16_ohm_m2": 13.4, "resistivity_times_mean_free_path_along_worst_axis_1e-16_ohm_m2": 16.7}, "ground_state": {"method": "r²SCAN", "program": "dft", "energy_above_hull_meV_per_atom": 74, "magnetic_order": "none"}, "notes_on_the_results": {"notes": ["The plasma frequency is 4.95 eV in the ab plane and 5.66 along c, with a root mean square of 5.19. On their own k-mesh, these sums have 0.34 states per eV and atom at the Fermi level.", "The resistivity times λ is 16.7 × 10⁻¹⁶ Ω m² in the ab plane and 13.4 along c, with a harmonic mean of 15.4."]}, "run_times": {"this_property": ["r²SCAN single point with band energies (10 atoms, 200 k-points, bands at 67 k-points): 19 s on 4 vCPUs (Intel Xeon).", "r²SCAN single point with band energies, 9 runs (10 atoms, 200 k-points): from 9 s (bands at 146 k-points) to 31 s (bands at 1,544 k-points) on 16 vCPUs (AMD EPYC), summing to 2.8 min.", "BoltzTraP2, band interpolation and Boltzmann transport, 5 runs (10 atoms, 6 bands): from 10 s (67 irreducible k-points) to 70 s (3,088 irreducible k-points) on 4 vCPUs (AMD EPYC), summing to 1.9 min.", "Together these used 53 vCPU-minutes."]}}